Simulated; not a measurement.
{"formula": "Ca3Fe2Si4O14", "space_group": "C2/c", "property": "refractive index and optical absorption", "method": {"name": "r²SCAN+U by independent particles, moved to HSE06's gap, without excitons, local fields, phonons or spin–orbit coupling", "program": "dft", "known_error": "We have no test on magnets, and in our tests on 54 other crystals with direct gaps over 1.2 eV, it missed the refractive index measured below the gap by 3% on average."}, "notes": ["In a magnet one shift for all transitions is crude, and those within an ion's own shell, which colour many such crystals, are missing.", "The onsets share the error of HSE06's gap. In our tests on 44 magnetic insulators of 3d metals, HSE06 missed the measured gap, mostly an edge of absorption, by 0.7 eV on average, and was usually too wide.", "The remaining notes are on the crystal's structure and ground state.", "In our tests on oxides, the gap in r²SCAN with a U missed measured ones by 0.5 eV on average, and was about as often too wide as too narrow.", "r²SCAN+U can choose the wrong magnetic order, or give one to a crystal that really has none."], "values": {"refractive_index_at_long_wavelengths": 1.78, "electronic_permittivity": 3.16, "refractive_index_at_589_nm": 1.82, "refractive_index_at_589_nm_by_polarisation": {"at 22° from a": 1.78, "along b": 1.8, "at 11° from c": 1.87}, "birefringence_at_long_wavelengths": 0.069, "birefringence_at_589_nm": 0.092, "abbe_number": 24, "onset_of_direct_absorption_at_1_per_μm_eV": 3.34, "onset_above_band_gap_eV": 0.04, "onset_of_direct_absorption_at_10_per_μm_eV": 3.51, "direct_absorption_at_589_nm_per_μm": 0, "efficiency_of_an_ideal_solar_cell_0.5_μm_thick_by_direct_absorption_percent": 1.9}, "structure": {"cell": {"a": 16.957, "b": 7.666, "c": 10.036, "beta": 123.7}, "sites": [["Ca", "4e", 0, 0.3437, 0.25], ["Ca", "8f", 0.1995, 0.0337, 0.4615], ["Fe", "4a", 0, 0, 0], ["Fe", "4e", 0, 0.7933, 0.25], ["Si", "8f", 0.1266, 0.3414, 0.6466], ["Si", "8f", 0.1758, 0.2906, 0.153], ["O", "8f", 0.0528, 0.4071, 0.6876], ["O", "8f", 0.0705, 0.0337, 0.723], ["O", "8f", 0.0862, 0.2051, 0.4993], ["O", "8f", 0.0989, 0.1693, 0.0062], ["O", "8f", 0.1667, 0.4938, 0.0905], ["O", "8f", 0.1814, 0.2885, 0.317], ["O", "8f", 0.2228, 0.2763, 0.819]], "relaxed_in": "r²SCAN+U (U = 2.5 eV on Fe)", "starting_structure": "a calculated one from the Materials Project"}, "ground_state": {"method": "r²SCAN+U", "program": "dft", "energy_above_hull_meV_per_atom": 46, "magnetic_order": "ferrimagnetic"}, "notes_on_the_results": {"notes": ["Every transition is moved up by 1.03 eV, which makes the least direct gap 3.31 eV, as in HSE06. That is also its band gap, to within 0.02 eV.", "The transition across r²SCAN+U's least direct gap, at Γ, is weak: its Kane energy 2|p|²/m is 0.05 eV, as a mean over polarisations. That is summed over the 2 transitions within about 0.03 eV of the lowest. No transition at that point up to 3.0 eV higher has a mean Kane energy of 1 eV.", "Some polarisation reaches 1 per μm at 3.31 eV, and at 3.67 eV all of them do, a spread of 0.36 eV. The first polarisation lies at 10° from c and the last nearly perpendicular to the bc plane, 88° apart.", "Up to 10 eV, the mean ε₂, smoothed by 0.1 eV, has peaks of 0.91 at 3.7 eV, 0.98 at 4.5 eV, 1.1 at 5.3 eV and 1.8 at 6.9 eV.", "The remaining notes are on the crystal's structure and ground state.", "Its opposed Fe moments are equal, as in an antiferromagnet, and it counts as ferrimagnetic only because no symmetry relates their sites."]}, "run_times": {"this_property": ["HSE06 single point with band energies (46 atoms, 16 k-points, bands at 3 k-points, spin-polarised): 56 s on 32 vCPUs (AMD EPYC).", "r²SCAN+U single point with independent-particle optics (46 atoms, 128 k-points, 335 bands, k·p interpolation between the k-points, spin-polarised): 5.4 min on 16 vCPUs (AMD EPYC).", "r²SCAN+U single point with independent-particle optics (46 atoms, 128 k-points, 1 k-point for the optics, 112 empty bands, spin-polarised): 3.3 min on 16 vCPUs (AMD EPYC).", "Together these used 2.8 vCPU-hours."]}}